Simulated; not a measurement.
{"formula": "U2Mo3Ge4", "space_group": "P2_1/c", "property": "electric field gradients and quadrupole couplings", "method": {"name": "r²SCAN", "program": "dft", "known_error": "In our tests on 74 crystals, none a known magnet or with a U, 83 quadrupole couplings lay typically 10% from the measured ones, but small ones can be far off, and in four salts with nearly degenerate d orbitals Fe's Mössbauer splittings were mostly 1.6 to 3 times too large."}, "notes": ["The gradients are for atoms at rest. Vzz is the tensor's principal value of largest size. A coupling is the size of eQVzz/h, for the isotope's tabulated quadrupole moment Q (Stone, IAEA, INDC(NDS)-0833, 2021). A site's number counts its element's sites in the structure's order.", "Spin–orbit coupling is left out, which can move the gradients at and beside U. In our tests it moved some heavy elements' by next to nothing, and Bi's in Bi₂Se₃ by over half.", "The gradients are those of the magnetic state, whose order, uneven filling of the orbitals or slight distortion can give a site a gradient or an asymmetry that the structure's symmetry forbids. Where it makes a site's atoms differ, the largest is given. An NQR line leaves out the hyperfine field of that order, which would split it.", "The remaining notes are on the crystal's structure and ground state.", "A partly filled 5f shell has several states in r²SCAN, and a calculation can end in one that is up to 0.1 eV per atom above the lowest, with another gap and another ranking of the magnetic orders. In our tests, r²SCAN's volumes for metals with moments on uranium ran from 4% too small to 7% too large.", "DFT can miss strong correlation in the 5f bands of uranium, so the real states at the Fermi level may be quite different.", "r²SCAN can give a metal moments that are too large, or that the real one lacks, and can choose the wrong order."], "caution": "Some of these results are doubtful; see the notes after them.", "structure": {"cell": {"a": 7.059, "b": 7.043, "c": 6.917, "beta": 109.65}, "sites": [["U", "4e", 0.3111, 0.1663, 0.4481], ["Mo", "2a", 0, 0, 0], ["Mo", "4e", 0.2554, 0.6551, 0.2452], ["Ge", "4e", 0.0067, 0.6408, 0.8644], ["Ge", "4e", 0.4034, 0.5479, 0.634]], "relaxed_in": "r²SCAN", "starting_structure": "a calculated one from the Materials Project"}, "values": {"sites": {"U": {"Vzz_1e21_V_per_m2": null}, "Mo1": {"Vzz_1e21_V_per_m2": 1.85, "asymmetry": 0.7, "isotope": "95Mo", "quadrupole_coupling_size_MHz": 0.984, "highest_NQR_line_MHz": 0.274}, "Mo2": {"Vzz_1e21_V_per_m2": 4.95, "asymmetry": 0.41, "isotope": "95Mo", "quadrupole_coupling_size_MHz": 2.63, "highest_NQR_line_MHz": 0.765}, "Ge1": {"Vzz_1e21_V_per_m2": 7.15, "asymmetry": 0.18, "Vzz_axis": "towards a neighbouring Ge", "isotope": "73Ge", "quadrupole_coupling_size_MHz": 33.9, "highest_NQR_line_MHz": 5.64}, "Ge2": {"Vzz_1e21_V_per_m2": 6.62, "asymmetry": 0.34, "Vzz_axis": "at 53° to its shortest bond (to Mo)", "isotope": "73Ge", "quadrupole_coupling_size_MHz": 31.4, "highest_NQR_line_MHz": 5.18}}}, "ground_state": {"method": "r²SCAN", "program": "dft", "energy_above_hull_meV_per_atom": 4, "magnetic_order": "ferromagnetic"}, "notes_on_the_results": {"notes": ["In 10²¹ V/m², Vzz comes out as +13.6 (asymmetry 0.21) at U. That isn't given as a value, since the f shell may be partly filled, and this calculation can't be relied on for which of its orbitals are filled.", "By Löwdin's projections, Ge1's p orbital along the axis of Vzz holds 0.85 electrons, and the two across it 0.97 each on average; Ge2's p orbital along the axis of Vzz holds 0.86 electrons, and the two across it 0.98 each on average. These counts move charge from anions to cations, so they compare only between sites with like neighbours, and to about 0.03 electron. In our tests an imbalance of under 0.2 electron followed the gradient poorly.", "At Mo1 and Mo2, a coarser mesh of k-points may change the gradient by up to a quarter, or by 0.04 × 10²¹ V/m² where it is small.", "The remaining notes are on the crystal's structure and ground state.", "The ground state's moments on uranium are the spins alone, without the orbital moments that spin–orbit coupling brings. The real moments on uranium, and their order, may be quite different, and in many such metals they vanish."]}, "run_times": {"this_property": ["r²SCAN single point with electric field gradients, 2 runs (18 atoms, spin-polarised): 2.8 min (280 k-points) and 7.8 min (576 k-points) on 16 vCPUs (AMD EPYC).", "r²SCAN single point (18 atoms, 288 k-points, spin-polarised): 4.1 min on 16 vCPUs (AMD EPYC).", "Together these used 3.9 vCPU-hours."]}}